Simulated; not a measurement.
{"film": "amorphous In–Ga–Zn oxide (In:Ga:Zn = 3:2:1)", "defect": "an oxygen vacancy", "method": "Plane-wave PAW DFT in VASP 6.6.1, with the potentials In_d, Ga_d_GW, Zn, O and H, at 450 eV, in a periodic amorphous cell of about 72 metal atoms, made self-consistent at the one k-point (¼, ¼, ¼). Each run begins with a rough one in PBEsol, which in a charged cell gives a BRMIX warning, as it starts from neutral atoms. Every run is a single point at a structure that r²SCAN relaxed in our DFT code, in a cell that a learned potential had quenched. A defect's structure is a minimum from a search about one site. It needn't be the lowest there, nor its charge the stable one. The cell has one defect for about 100 O, and a uniform background cancels any charge. Its O are matched to the perfect film's by the least movement, which also names any vacant site, and a distance from the defect is from the nearest of that site and its H. r²SCAN and LAK are meta-GGAs, and HSE06 is a screened hybrid. A quadrupole coupling, as NMR sees it, is C_Q = eQV_zz/h, where V_zz is the largest principal value in size of the electric field gradient at the nucleus, with the atoms at rest and no spin. η is that tensor's asymmetry, from 0 to 1, and near 1 the sign of C_Q means little. Q is 2.85783 for ²H, −25.58 for ¹⁷O, 772 for ¹¹⁵In, 107 for ⁷¹Ga and 122 for ⁶⁷Zn, in mb (Pyykkö, Mol. Phys. 116, 1328, 2018), the last good to 8%. The cores are frozen, so their polarisation is left out. The atoms described are any H, any hydroxyl's O, the nearest metal to any H on metal and, where electrons are trapped, the nearby metal or pair of metals whose spheres gain most s electrons in r²SCAN. Beside an H, those must also match the metals that hold the electrons in our DFT code. If that leaves no O or no metal, the most changed one is added, which is that within 4 Å whose 1s level the defect moves most, up or down. In, Ga and Zn count as bonded to O within 2.65, 2.35 and 2.5 Å, and to H within 2.45, 2.2 and 2.25, and H to O within 1.3.", "film's_making": "The film is modelled by 8 cubic, periodic and stoichiometric cells of 174 atoms, with no surface and no hydrogen of their own. A learned potential cooled each from a melt, at 10 K/ps from 1,900 to 700 K, at no pressure. r²SCAN relaxed the cells to zero pressure, though a cube keeps a shear stress of about 1 GPa, and aged them: it put a vacancy (neutral, and +2) or a proton at each O, or a hydride beside each metal atom, relaxed, undid that and relaxed again, and kept any form that was over 0.04 eV lower with no O–O or metal–metal bond. A wider search can still find lower ones. A sputtered or ALD film isn't made so, and its structure may differ.", "known_errors": "Against PySCF's r²SCAN with all electrons in 11 small molecules, the gradients at In, Ga and Zn were on average 10 to 12% too small with the usual potentials, and 2 to 4% with semicore ones, which free the next s and p shells. With either they were about 4% too small at O, and 3% too large at H. In four cells of amorphous InGaZnO₄, semicore potentials raised In's by 10%, Ga's by 9% and Zn's by 4%. No value here is corrected for that. In five defects' cells with the usual potentials, a cutoff of 600 eV or four k-points moved an element's in r²SCAN by under 1% on average. No larger cell was tried, and no second code has repeated a film.", "lab_check": "Against seven measured couplings of Zn, Ga and O in crystalline oxides and hydroxides, r²SCAN's median miss was 20%, which misses our bar of 15%, LAK's 20% and HSE06's 18%. r²SCAN's were 20 to 26% too small at three Ga, 43% at the one Zn, and up to 17% too large at three O. With semicore potentials, which we tried afterwards, its median miss was 18%. We found none at In or H, or in a film.", "series": "Quadrupole couplings: oxygen vacancies in amorphous In–Ga–Zn oxide (In:Ga:Zn = 3:2:1)", "cell": {"name": "cell 8, site 129", "atoms_with_no_defect": "In36 Ga24 Zn12 O102", "side_Å": 13.08, "film's_density_g/cm³": 6.15}, "charge": "0", "metals_about_the_vacant_site_in_the_perfect_film": "In3Zn", "atoms_within_4_Å_of_the_defect_or_described_below,_by_their_numbers_in_this_cell,_xyz_in_Å": "the vacant site: 0.00 0.00 0.00; In 26: 0.79 -1.65 -0.45; Zn 60: -1.60 0.06 -1.10; In 13: -0.94 -0.22 1.86; O 84: -2.26 -1.43 0.49; O 155: 1.12 0.70 2.47; O 106: 1.80 -0.96 -2.23; O 81: -1.70 1.83 1.76; O 92: -1.66 2.20 -1.41; O 164: 2.55 -1.59 0.91; In 5: 2.09 2.09 1.22; O 121: -0.81 0.28 -3.09; O 122: -0.67 -2.59 -1.83; O 129: 0.19 -1.85 2.67; O 99: 3.19 0.84 -0.05; Zn 63: -0.11 2.17 -2.73; Zn 66: 1.94 -1.09 2.78; O 142: 0.70 3.52 0.52; Ga 59: -2.08 -2.90 -0.68; In 7: -1.38 3.39 0.29; Ga 55: 0.63 -0.71 -3.61; O 109: 1.70 2.54 -2.23; O 94: -3.14 -0.41 -2.13", "about_this_form": ["In r²SCAN this form's highest filled level lies over the conduction edge or within 0.3 eV of it, so in a larger cell the band may take its electrons."], "nuclei": [{"nucleus": "¹⁷O of atom 122", "is": "the most changed O within 4 Å", "neighbours_(and_how_many_O_each_metal_has)": "Ga at 1.85 Å (4 O), In at 2.19 Å (6 O), In at 2.22 Å (4 O)", "from_the_defect_Å": 3.24, "in_the_perfect_film": "Ga at 1.85 Å (4 O), In at 2.12 Å (5 O), In at 2.25 Å (6 O)", "moved_from_there_Å": 0.1, "in_the_perfect_film_in_r²SCAN": {"C_Q_MHz": 5.05, "η": 0.43}, "C_Q_MHz": {"r²SCAN": 4.86, "LAK": 4.58, "HSE06": 4.98}, "η": {"r²SCAN": 0.64, "LAK": 0.65, "HSE06": 0.68}}, {"nucleus": "¹¹⁵In of atom 26", "is": "a metal with a share of the trapped electrons", "neighbours": "O at 2.16, 2.22, 2.22 and 2.29 Å; nearest metal Zn at 3.01 Å", "from_the_defect_Å": 1.89, "in_the_perfect_film": "O at 2.11, 2.12, 2.16, 2.17 and 2.17 Å; nearest metal Ga at 3.15 Å", "moved_from_there_Å": 0.29, "s_electrons_gained_in_r²SCAN": 0.11, "in_the_perfect_film_in_r²SCAN": {"C_Q_MHz": 211, "η": 0.31}, "C_Q_MHz": {"r²SCAN": 87, "LAK": 95, "HSE06": 100}, "η": {"r²SCAN": 0.32, "LAK": 0.15, "HSE06": 0.1}}], "other_atoms_within_4_Å": {"columns": "the atom (and its neighbours), its distance from the defect in Å, C_Q in MHz in the perfect film in r²SCAN, the same here in r²SCAN, LAK and HSE06, and η here in r²SCAN", "rows": ["Zn 60 (4 O, was 5 O) 1.94 -33.1 20.0 20.9 20.9 0.89", "In 13 (5 O, was 6 O) 2.10 192 148 146 153 0.76", "O 84 (In2GaZn) 2.72 3.76 3.82 3.54 3.95 0.63", "O 155 (In2GaZn) 2.80 -2.57 1.57 1.51 1.63 0.96", "O 106 (InGaZn) 3.02 4.42 4.01 3.70 4.15 0.87", "O 81 (In3Ga) 3.05 -1.80 -1.97 -1.77 -2.09 0.19", "O 92 (InGaZn2) 3.09 2.57 2.39 2.21 2.55 0.60", "O 164 (InGa2Zn) 3.13 1.04 0.93 0.90 0.96 0.69", "In 5 (5 O) 3.20 160 321 316 340 0.35", "O 121 (Ga2Zn2) 3.21 3.64 2.99 2.89 3.15 0.71", "O 129 (InGaZn) 3.25 3.21 3.42 3.11 3.60 0.74", "O 99 (InGa2) 3.30 6.14 6.30 5.90 6.53 0.09", "Zn 63 (5 O) 3.49 13.9 15.2 15.5 15.6 0.89", "Zn 66 (4 O) 3.56 -19.9 -19.9 -20.1 -20.7 0.28", "O 142 (In4) 3.63 2.83 2.45 2.33 2.54 0.48", "Ga 59 (4 O) 3.63 8.9 10.8 10.7 10.9 0.92", "In 7 (5 O) 3.67 -130 -107 -106 -109 0.63", "Ga 55 (4 O) 3.74 15.3 15.7 16.0 16.5 0.30", "O 109 (InGaZn, was In2GaZn) 3.78 -3.30 4.38 4.02 4.59 0.81", "O 94 (Ga2Zn) 3.82 5.29 5.02 4.68 5.19 0.63"]}, "run_times": ["r²SCAN ground state, with core levels and field gradients, in VASP, 2 runs (173 to 174 atoms): 682 to 703 s each on 16 vCPUs (Intel Xeon).", "LAK ground state, with core levels and field gradients, in VASP (173 atoms): 998 s on 16 vCPUs (AMD EPYC).", "HSE06 ground state, with core levels and field gradients, in VASP (173 atoms): 2,640 s on 16 vCPUs (Intel Xeon)."]}